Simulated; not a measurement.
{"formula": "Ba2Sr3Al6", "space_group": "P-6m2", "property": "orbital make-up of the electronic states", "method": {"name": "r²SCAN, with Löwdin's projections of the states", "program": "our DFT code", "known_error": "In our tests on 61 crystals, our DFT code and VASP agreed within 0.05 eV on a centre and 1 point on a share nine times in ten, but another choice of orbitals often changes a share by 10 to 60% of itself, and typically moves a centre by 0.1 eV, or by 0.3 for an early metal's d and 0.7 for a metal's p."}, "notes": ["Our DFT code projects the states on free atoms' orbitals, made orthogonal by Löwdin's method, and our own script averages over energy, so counts and shares are approximate.", "A shell's centre is the mean energy of the middle 80% of its filled states, over all its element's atoms, and its marks are the means around their 10% and 90% points. Its count includes its share of the bonds, so a formally empty shell has one too.", "Energies are from the Fermi level, and states are counted down to −17 eV. A shell may have gaps between its marks, so its centre is a mean and needn't be a level. Weight in a distant band can pull a mark far out, and the centre too.", "Densities of states are of both spins, and are converged to about 5%, except beside narrow peaks and in dips. Those at the Fermi level are averaged over about 0.1 eV, so beside a steep edge they take in its tail.", "The rest of the states lies in shells that aren't named, such as most elements' outer s, or in no orbital, as between the atoms. Most metals' empty p shells aren't projected on, so their neighbours' counts and shares take in part of that weight.", "The empty d shells of Ba and Sr are projected on for the shares, and not for the counts.", "The d shells of Ba and Sr are wide enough to take in part of the neighbours' states, so their weight at the Fermi level can be too high.", "These states are calculated without spin–orbit coupling, which would split Ba 5p."], "caution": "The crystal's structure or ground state is in some doubt; see the notes after the results.", "structure": {"cell": {"a": 5.918, "c": 10.997}, "sites": [["Ba", "2g", 0, 0, 0.1961], ["Sr", "1c", "1/3", "2/3", 0], ["Sr", "2i", "2/3", "1/3", 0.3289], ["Al", "1e", "2/3", "1/3", 0], ["Al", "2h", "1/3", "2/3", 0.3143], ["Al", "3k", 0.1595, 0.8405, 0.5]], "relaxed_in": "r²SCAN", "starting_structure": "a calculated one from the Open Quantum Materials Database"}, "values": {"filled_shells": {"Ba 5p": {"electrons_per_atom": 6.0, "centre_eV": -14.17, "lower_mark_eV": -14.2, "upper_mark_eV": -14.0}, "Al 3p": {"electrons_per_atom": 2.7, "centre_eV": -1.88, "lower_mark_eV": -5.7, "upper_mark_eV": -0.3}}, "states_at_the_fermi_level_per_eV_per_atom": 0.65, "mean_states_per_eV_per_atom_in_ranges_from_the_fermi_level": {"−1.5 to 0 eV": 0.69, "−0.3 to 0 eV": 0.79, "0 to 0.3 eV": 0.5, "0 to 1.5 eV": 0.54}, "shares_at_the_fermi_level_percent": {"Al 3p": 54, "Sr 4d": 22, "Ba 5d": 15, "the rest": 8}, "states_at_the_fermi_level_per_eV_per_atom_of_its_element": {"Ba 5d": 0.54, "Sr 4d": 0.52, "Al 3p": 0.65}}, "ground_state": {"method": "r²SCAN", "program": "our DFT code", "energy_above_hull_meV_per_atom": 17, "magnetic_order": "ferromagnetic", "kind_of_order_is_decided_in_this_method": false}, "notes_on_the_results": {"notes": ["Within 1.5 eV of the Fermi level the density of states, per eV and atom and averaged over about 0.1 eV, is highest (0.90) at −1.30 eV. It stays above half of that from −1.53 to −0.73 eV, which reaches beyond those 1.5 eV. Within 1.5 eV of the Fermi level it is lowest (0.21) at +0.45 eV.", "The remaining notes are on the crystal's structure and ground state.", "The magnetic order is undecided, since the lowest states are too close to rank with confidence. DFT often gives a metal weak moments that the real one lacks, so this one's may not be real."]}, "run_times": {"this_property": ["Our DFT code, r²SCAN single point with density of states, 2 runs (11 atoms, 196 k-points, 1,014-point k-mesh for the density of states, spin-polarised): 68 to 89 s each on 16 vCPUs (AMD EPYC).", "Of these, the runs added for the analysis of the shells (methods run: r²SCAN) used 24 vCPU-minutes.", "Of these, the runs added for the analysis of the Fermi level (methods run: r²SCAN) used 18 vCPU-minutes.", "A calculation may also rest on runs that weren't added for it."]}}